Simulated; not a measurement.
{"material": "amorphous Sb₂₇Se₃₈Te₃₅", "nominal_atomic_percent": {"Sb": 27.0, "Se": 38.0, "Te": 35.0}, "how_its_cells_were_made": "A learned potential (a NEP) cooled 6 melts of about 100 atoms (starting temperature 1200 K) at 0.7 K/ps, under 0.3 GPa, and another, PET-MAD, annealed them. VASP, in r²SCAN+rVV10 without spin, then relaxed each glass's atoms and volume at 0 K. The melts were cooled under a load, which was chosen to bring six trial glasses near their measured densities. So fast a quench leaves more disorder than a real glass has, and the composition may really crystallise or unmix.", "cell": "Number 3 of 6. One cell's values scatter about the glass's.", "atoms_in_the_cell": {"Sb": 26, "Se": 37, "Te": 34}, "structure": {"method": "A learned potential's quench, last relaxed in r²SCAN+rVV10 by our DFT code.", "cubic_cell_side_angstrom": 14.774, "positions_angstrom": {"Sb": [[0.77, 2.81, 12.88], [4.3, 2.43, 3.85], [2.96, 13.92, 4.88], [1.23, 5.86, 4.97], [6.52, 8.38, 7.36], [6.41, 10.06, 11.45], [2.9, 2.21, 9.75], [1.28, 6.72, 1.05], [6.75, 13.93, 3.96], [13.46, 2.85, 6.04], [6.62, 5.5, 4.55], [9.82, 9.78, 13.71], [6.29, 14.75, 8.23], [10.72, 6.05, 0.58], [12.81, 8.81, 2.2], [12.8, 7.3, 7.08], [13.19, 13.95, 6.28], [8.64, 2.09, 10.21], [6.35, 14.74, 12.09], [3.16, 8.08, 9.53], [9.17, 4.89, 7.49], [10.02, 2.3, 0.03], [11.82, 5.79, 10.85], [4.2, 11.5, 8.14], [0.72, 5.03, 8.97], [8.86, 13.25, 0.55]], "Se": [[1.61, 13.03, 7.03], [3.3, 4.78, 9.58], [11.83, 2.16, 2.15], [6.71, 12.84, 13.8], [3.21, 1.96, 12.33], [7.77, 12.01, 2.56], [1.17, 8.08, 3.42], [1.3, 5.41, 13.08], [14.43, 0.79, 4.67], [10.34, 7.27, 13.09], [4.09, 1.08, 6.17], [6.8, 2.92, 3.94], [3.92, 8.49, 7.05], [7.84, 2.08, 12.75], [6.71, 10.88, 8.6], [6.7, 8.8, 4.63], [13.56, 7.44, 0.16], [1.16, 3.46, 6.77], [8.04, 13.98, 10.21], [5.97, 2.3, 9.3], [12.2, 10.75, 13.23], [9.24, 2.34, 7.18], [0.71, 7.37, 7.12], [4.03, 5.53, 4.39], [5.01, 12.23, 5.05], [12.22, 3.86, 12.42], [8.26, 0.85, 1.35], [3.03, 10.54, 10.29], [6.54, 5.29, 7.15], [4.34, 13.73, 9.57], [14.16, 10.78, 8.63], [0.26, 2.64, 10.26], [10.28, 8.22, 1.93], [3.93, 5.32, 1.01], [12.46, 4.94, 8.27], [12.83, 1.18, 7.9], [6.72, 8.89, 13.99]], "Te": [[11.66, 1.19, 10.99], [3.96, 11.04, 2.3], [9.7, 8.41, 6.27], [5.82, 7.46, 10.4], [9.18, 10.01, 10.96], [8.87, 5.03, 10.32], [12.81, 8.9, 9.82], [0.25, 4.21, 2.14], [3.32, 9.29, 0.18], [10.52, 10.82, 7.41], [14.63, 7.19, 11.31], [12.1, 14.33, 1.98], [12.11, 10.15, 4.95], [14.19, 11.81, 3.99], [8.9, 12.87, 6.66], [14.1, 12.65, 10.32], [7.0, 6.41, 13.41], [0.14, 14.23, 13.55], [4.78, 0.15, 2.18], [1.38, 10.87, 5.65], [10.31, 5.05, 4.04], [4.07, 5.69, 13.29], [2.51, 12.92, 13.01], [1.39, 10.42, 13.4], [12.98, 6.0, 4.25], [10.73, 13.82, 4.56], [12.91, 11.35, 0.83], [4.35, 8.56, 3.51], [7.9, 5.33, 0.98], [11.37, 13.24, 10.2], [11.45, 0.18, 13.61], [2.28, 2.71, 0.95], [10.4, 2.29, 4.58], [0.6, 0.33, 1.33]]}}, "density": {"method": "The volume that VASP's r²SCAN+rVV10 gave after the learned potential's quench.", "known_error": "It was about 4% under the measured density in 32 chalcogenide glasses and films.", "g_per_cm3": 5.37}, "thermal_conductivity": {"method": "Calculated by the harmonic theory of Allen and Feldman, in r²SCAN+rVV10 without spin, by our plane-wave PAW DFT code. That relaxed the cell's atoms again at its volume, to 0.003 eV/Å, and found its force constants by perturbation theory, at 300 eV and Γ. They were interpolated to 4×4×4 wavevectors. The long-ranged forces of the Born charges are left out in this cell, where the filled and empty levels at that k-point, which may be a defect's, lie within 0.5 eV, and the levels there are smeared by 0.05 eV. A mode's diffusivity sums its couplings to the others by the heat flux, and we gave that sum's delta function a Gaussian's standard deviation of 0.3 meV, which is four spacings of the lower half of the modes. The modes have Bose–Einstein statistics, and the structure is frozen at every temperature. Anharmonicity, the long free paths of sound waves, any electrons' heat and a film's interfaces are left out.", "known_error": "It usually reads low, and it failed its check on changes. For about 35 chalcogenide glasses and films at room temperature, it gave a median of about 0.75 of the measured value, and 0.6 to 1.15 for eight in ten. Most bulk selenides read about 0.7, as did Ge₂Sb₂Te₅, the best-measured film, while one laboratory's films and two Te-rich glasses mostly read high. It followed the changes among bulk Ge–Ga–Se glasses, but among like tellurides it did worse than assuming none. Other temperatures are unchecked, and many such glasses soften or crystallise below 600 K.", "cautions": ["Some of these results are doubtful; see the notes after them."], "at_300_k_w_per_m_k": 0.168, "along_x_y_and_z_at_300_k_w_per_m_k": [0.169, 0.156, 0.18], "by_temperature_w_per_m_k": {"100 K": 0.156, "150 K": 0.163, "200 K": 0.166, "250 K": 0.168, "300 K": 0.168, "400 K": 0.169, "500 K": 0.17, "600 K": 0.17}, "notes_on_the_results": {"cautions": ["In this cell, some interpolated modes away from Γ are imaginary, and are left out."]}}, "run_times": ["r²SCAN+rVV10 relaxation, perturbation theory and Allen–Feldman sums in our DFT code (97 atoms): 1,033 s on 16 vCPUs (AMD EPYC)."]}